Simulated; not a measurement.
{"property": "core-level binding energies and their shifts (XPS)", "surface": "amorphous Si₂N₂O with 1.7 NH₂, 3.4 OH and 3.4 NH per nm²", "species": "CF3COOH (trifluoroacetic acid), after a reaction on the surface. 1 of its O is bonded to 1 Si of the surface; 1 of its C is bonded to 1 N of the surface. It has gone into one of the slab's bonds. Within the slab 1 Si–N bond opened.", "structure_from": "r²SCAN+rVV10 in our DFT code relaxed it, after a search with a learned potential. That search was for the whole adsorbate and met this product on the way, so other products may lie lower, and the barrier to it wasn't calculated. In that functional it lies at -1.39 eV from the clean slab and the free adsorbate.", "series": ["Core levels of the products of the adsorption of the carboxylic acids, RCOOH, on amorphous Si₂N₂O with 1.7 NH₂, 3.4 OH and 3.4 NH per nm², changing the group R"], "slab": "The slab was cut from a glass that learned NEP potentials quenched from the melt, and that r²SCAN+rVV10 relaxed to zero stress. Its lower part is held, and the cut bonds there are capped with H. The learned PET-MAD-S 1.6 annealed both the glass and the slab's top, and r²SCAN+rVV10 then chose among several forms. Here its cell has 38 N, 20 O, 35 Si, 25 H, 2 C and 3 F in all, on 1.18 nm², which makes 0.85 of the added species per nm². This is one patch of 1.2 nm² of one glass, whose sites differ from each other and from other patches'. Its top has tetrahedra that share an edge, which may be unusually reactive. The clean face is metastable, as a rearranged form of a slab of 115 atoms lies about 2.6 eV lower in r²SCAN+rVV10.", "definition": "A binding energy is the energy that takes one electron out of that atom's core shell, with the other electrons relaxed and the nuclei held, as in the main line of an X-ray photoelectron spectrum (XPS). It counts from the clean face's vacuum level, with the substrate's own lines held where they are on the clean face, as spectra are aligned in practice. A measured spectrum counts from the sample's Fermi level, and so lies several eV lower, so it's the distances between the lines here, the substrate's included, that compare with one. A shift is this line less the other, so that a positive one is a higher binding energy. Its initial-state part is the change in the depth of the shell's Kohn–Sham level without a hole, and its final-state part is the rest, which is negative where the hole is better screened. Satellites, multiplets and vibrations are left out.", "method": "Plane-wave PAW DFT in VASP 6.6.1, in r²SCAN, HSE06 and PBEsol, all on that one structure, with a cutoff of 450 eV, real-space projectors, Gaussian smearing of 0.05 eV, the Γ point, and the Coulomb kernel cut off across the vacuum. The PAW files are N_GW, O, Si_GW, H, C and F. Each energy is the difference of two self-consistent total energies, with and without the hole (ΔSCF). The hole is spherical and has no spin, and the rest of the core is frozen. The runs have no spin. The electron leaves the slab. Our own classical correction turns the thin slab, with a hole in every cell, into a thick solid with one hole. It treats the hole as a charge in a layered dielectric (after Komsa and Pasquarello, Phys. Rev. Lett. 110, 095505, 2013), whose permittivity is the slab's own answer to a field in r²SCAN. With a hole the bands' fillings are held, with few or no empty bands, so VASP's warnings of too few bands and of their order are expected. The energy is minimised until a step gains under 3 meV, or for at most 16 steps (twice, if those still gain over 30), in PBEsol from the ground state's orbitals, and then in each other functional from the last one's. That aims at the state which grows out of the ground state, though where the hole pulls an empty level down, electrons can drift into it. Charges are Bader's, from critic2, and count the hole's own. They're only a rough guide to a shift, since a hole makes its atom's basin swell, and the border between two atoms of one element moves easily. So a species' gain of Bader electrons overstates what the hole draws from the slab, most of all where its atom is bonded to the surface. A bond here is a distance within about 0.4 Å of the sum of two covalent radii.", "scale": "The calculation gives only differences, so each functional is made to match one measured line of each element, which no shift depends on: O 1s at 539.9 eV in H2O gas (as given by Ozaki et al., 2016); C 1s at 290.84 eV in CH4 gas (as given by Wang and Chong, 2025); F 1s at 694.31 eV in HF gas (as given by Beach, 1985); Si 2p3/2 at 107.1 eV in SiH4 gas (our estimate from the 107.3 eV that Ozaki et al., 2016 give for Si 2p, which we take for the doublet's centre); N 1s at 405.52 eV in NH3 gas (as given by Jana and Herbert, 2023).", "known_errors": "Our lab check was on OH, water and small molecules on oxides, half of them on TiO₂. r²SCAN missed 14 measured shifts between two lines of one element in one sample by 0.30 eV on average, or 11% of their mean size (HSE06 by 0.31 eV and PBEsol by 0.29 eV), and by 1.1 at most, and had the right sign in 14 of the 14 of 0.2 eV or more. It missed 4 distances between lines of unlike elements by 0.34 eV on average, or 0.16% (HSE06 by 0.26 eV and PBEsol by 0.53 eV), and by 0.5 at most. That met our own marks. It had no case like this one, with such a species on this sort of substrate, so these values' errors may be larger. On the molecules by which we chose the PAW files, r²SCAN's shifts differed on average from those of all-electron PySCF, whose whole core relaxes, by 0.03 eV for O (2%; 8 molecules; 0.05 eV in the final-state part alone), 0.05 eV for C (1%; 10 molecules; 0.03 eV in the final-state part alone), 0.03 eV for F (3%; 8 molecules; 0.01 eV in the final-state part alone), 0.18 eV for Si (7%; 6 molecules; 0.11 eV in the final-state part alone) and 0.04 eV for N (1%; 8 molecules; 0.02 eV in the final-state part alone). In tests on a few insulators and semiconductors, a line moved by 0.03 eV on average and 0.16 at most with the holes twice as far apart, at the same coverage (21 holes, in PBEsol); by 0.03 eV on average and 0.10 at most with a thicker slab (9 holes, in PBEsol); by 0.01 eV on average and 0.08 at most with a finer k-mesh (15 holes, in PBEsol); by 0.03 eV on average and 0.13 at most with a cutoff of 600 eV and exact projectors (9 holes, in r²SCAN). Between our thin slabs of one compound, the distance of the substrate's own lines from each other varies by up to about 0.4 eV (0.7 in SrTiO₃). No shift of a surface species from a free molecule was checked against measurements, and such a one also has the error of the face's vacuum level. The lines are for this coverage, and include the field of the species in the other cells. In three PBEsol tests outside metals, a quarter of the coverage moved a line by 0.14 to 0.37 eV, or 14 to 27% of the species' change to the vacuum level. A line also depends on its structure: bonds 0.02 Å shorter moved one molecule's Hf 4f by 0.22 eV.", "substrate": {"about": "Its own lines are of a hole on one atom near the clean slab's middle, which is only 5 Å under its outermost atoms, moved by their initial-state shifts to the mean of that element's atoms there.", "binding_energy_eV": {"Si 2p3/2": {"r²SCAN": 106.66, "HSE06": 106.7, "PBEsol": 106.46}, "N 1s": {"r²SCAN": 402.2, "HSE06": 402.26, "PBEsol": 402.29}, "O 1s": {"r²SCAN": 536.35, "HSE06": 536.32, "PBEsol": 536.35}}, "standard_deviation_of_those_atoms'_levels_in_r²SCAN_eV": {"Si": 0.25, "N": 0.28, "O": 0.31}, "electronic_permittivity_in_the_slab's_middle_in_r²SCAN": 3.3, "change_of_the_vacuum_level_from_the_clean_face's_in_r²SCAN_eV": 0.25}, "lines": [{"line": "O 1s", "atom": "O1", "which_is": "O in C2HF3O2, bonded to C, and to Si of the surface", "atoms_like_it_with_itself": 1, "bond_lengths_ang": {"C": [1.42], "surface Si": [1.64]}, "height_over_the_clean_face's_outermost_heavy_atom_ang": -0.7, "binding_energy_eV": {"r²SCAN": 537.54, "HSE06": 537.55, "PBEsol": 537.53}, "shifts": [{"from": "the substrate's own line", "eV": {"r²SCAN": 1.19, "HSE06": 1.23, "PBEsol": 1.18}, "initial-state_part_in_r²SCAN_eV": 0.83, "final-state_part_in_r²SCAN_eV": 0.36}, {"from": "free CF3COOH's O bonded to C", "eV": {"HSE06": -1.95, "PBEsol": -1.95}, "initial-state_part_in_r²SCAN_eV": -0.31, "final-state_part_in_r²SCAN_eV": -1.62}], "in_r²SCAN": {"bader_charge_without_and_with_the_hole_e": [-1.39, -0.79], "species'_gain_of_bader_electrons_with_the_hole": 0.32, "correction_for_the_hole's_images_already_included_eV": 2.68}}, {"line": "C 1s", "atom": "C2", "which_is": "C in C2HF3O2, bonded to 2 O and C, and to N of the surface", "atoms_like_it_with_itself": 1, "bond_lengths_ang": {"O": [1.4, 1.42], "C": [1.58], "surface N": [1.41]}, "height_over_the_clean_face's_outermost_heavy_atom_ang": -0.2, "binding_energy_eV": {"r²SCAN": 294.78, "HSE06": 294.98, "PBEsol": 294.63}, "shifts": [{"from": "free CF3COOH's C bonded to 2 O and C", "eV": {"r²SCAN": -1.62, "HSE06": -1.67, "PBEsol": -1.61}, "initial-state_part_in_r²SCAN_eV": 0.26, "final-state_part_in_r²SCAN_eV": -1.88}], "in_r²SCAN": {"bader_charge_without_and_with_the_hole_e": [1.56, 0.38], "species'_gain_of_bader_electrons_with_the_hole": 0.76, "correction_for_the_hole's_images_already_included_eV": 2.77}}, {"line": "F 1s", "atom": "F3", "which_is": "F in C2HF3O2, bonded to C", "atoms_like_it_with_itself": 3, "bond_lengths_ang": {"C": [1.35]}, "height_over_the_clean_face's_outermost_heavy_atom_ang": 2.1, "binding_energy_eV": {"r²SCAN": 693.13, "HSE06": 693.16, "PBEsol": 693.09}, "shifts": [{"from": "free CF3COOH's F bonded to C", "eV": {"r²SCAN": -1.45, "HSE06": -1.46, "PBEsol": -1.45}, "initial-state_part_in_r²SCAN_eV": -0.45, "final-state_part_in_r²SCAN_eV": -1.0}], "in_r²SCAN": {"bader_charge_without_and_with_the_hole_e": [-0.66, 0.07], "species'_gain_of_bader_electrons_with_the_hole": 0.18, "range_of_the_like_atoms'_initial-state_shifts_from_this_one_eV": [-0.07, 0.02], "correction_for_the_hole's_images_already_included_eV": 3.07}}, {"line": "O 1s", "atom": "O4", "which_is": "O in C2HF3O2, bonded to H and C", "atoms_like_it_with_itself": 1, "bond_lengths_ang": {"H": [0.97], "C": [1.4]}, "hydrogen_bonds": ["accepted from O, 1.83 Å from the H"], "height_over_the_clean_face's_outermost_heavy_atom_ang": 0.4, "binding_energy_eV": {"r²SCAN": 538.72, "HSE06": 538.75, "PBEsol": 538.69}, "shifts": [{"from": "the substrate's own line", "eV": {"r²SCAN": 2.37, "HSE06": 2.43, "PBEsol": 2.35}, "initial-state_part_in_r²SCAN_eV": 1.39, "final-state_part_in_r²SCAN_eV": 0.98}, {"from": "free CF3COOH's O bonded to H and C", "eV": {"r²SCAN": -2.64, "HSE06": -2.63, "PBEsol": -2.63}, "initial-state_part_in_r²SCAN_eV": -1.3, "final-state_part_in_r²SCAN_eV": -1.34}], "in_r²SCAN": {"bader_charge_without_and_with_the_hole_e": [-1.17, -0.74], "species'_gain_of_bader_electrons_with_the_hole": 0.27, "correction_for_the_hole's_images_already_included_eV": 2.83}}, {"line": "C 1s", "atom": "C5", "which_is": "C in C2HF3O2, bonded to 3 F and C", "atoms_like_it_with_itself": 1, "bond_lengths_ang": {"F": [1.33, 1.33, 1.35], "C": [1.58]}, "height_over_the_clean_face's_outermost_heavy_atom_ang": 0.9, "binding_energy_eV": {"r²SCAN": 297.25, "HSE06": 297.51, "PBEsol": 297.05}, "shifts": [{"from": "free CF3COOH's C bonded to 3 F and C", "eV": {"r²SCAN": -1.88, "HSE06": -1.87, "PBEsol": -1.87}, "initial-state_part_in_r²SCAN_eV": -0.63, "final-state_part_in_r²SCAN_eV": -1.25}], "in_r²SCAN": {"bader_charge_without_and_with_the_hole_e": [1.88, 0.95], "species'_gain_of_bader_electrons_with_the_hole": 0.23, "correction_for_the_hole's_images_already_included_eV": 2.92}}, {"line": "Si 2p3/2", "atom": "Si6", "which_is": "surface Si bonded to 3 O, and to O of the species", "atoms_like_it_with_itself": 1, "bond_lengths_ang": {"O": [1.6, 1.62, 1.63], "species O": [1.64]}, "height_over_the_clean_face's_outermost_heavy_atom_ang": -1.9, "binding_energy_eV": {"r²SCAN": 107.51, "HSE06": 107.56, "PBEsol": 107.27}, "shifts": [{"from": "the substrate's own line", "eV": {"r²SCAN": 0.84, "HSE06": 0.86, "PBEsol": 0.81}, "initial-state_part_in_r²SCAN_eV": 0.4, "final-state_part_in_r²SCAN_eV": 0.44}], "in_r²SCAN": {"bader_charge_without_and_with_the_hole_e": [3.21, 3.44], "correction_for_the_hole's_images_already_included_eV": 2.56}}, {"line": "N 1s", "atom": "N7", "which_is": "surface N bonded to H and Si, and to C of the species", "atoms_like_it_with_itself": 1, "bond_lengths_ang": {"H": [1.01], "Si": [1.73], "species C": [1.41]}, "height_over_the_clean_face's_outermost_heavy_atom_ang": -1.2, "binding_energy_eV": {"r²SCAN": 403.72, "HSE06": 403.77, "PBEsol": 403.7}, "shifts": [{"from": "the substrate's own line", "eV": {"r²SCAN": 1.52, "HSE06": 1.51, "PBEsol": 1.41}, "initial-state_part_in_r²SCAN_eV": 1.0, "final-state_part_in_r²SCAN_eV": 0.52}], "in_r²SCAN": {"bader_charge_without_and_with_the_hole_e": [-1.61, -1.41], "correction_for_the_hole's_images_already_included_eV": 2.63}}], "agreement_of_the_functionals": {"shifts_whose_sign_they_agree_on": 9, "shifts_whose_sign_they_disagree_on": 0, "their_mean_span": "0.05 eV, or 3% of the shifts' mean size"}, "clean_face's_top_atoms'_binding_energies_in_r²SCAN_eV": ["O bonded to H and Si, 1.0 Å deep: 537.09", "O bonded to H and Si, 0.4 Å deep: 537.96", "N bonded to H and 2 Si, 1.9 Å deep: 402.54", "N bonded to H and 2 Si, 1.5 Å deep: 403.23", "Si bonded to O and 3 N, 3.4 Å deep: 106.54", "Si bonded to O and 3 N, 2.1 Å deep: 107.15", "N bonded to 2 H and Si, 0.0 Å deep: 403.89", "Si bonded to 4 N, 2.6 Å deep: 106.60", "Si bonded to 4 N, 3.4 Å deep: 106.84", "Si bonded to 3 O and N, 1.8 Å deep: 107.29", "N bonded to 3 Si, 2.8 Å deep: 402.23", "O bonded to 2 Si, 2.8 Å deep: 536.64"], "structure": {"about": "In Å, with z along the outward normal. The atoms with lines are numbered, and the rest of the species and the slab's nearest atoms follow.", "cell_ang": [[10.922, 0.0, 0.0], [0.068, 10.791, 0.0], [0.0, 0.0, 24.0]], "atoms": ["O1 0.00 0.00 0.00", "C2 1.16 -0.68 0.45", "F3 0.57 -1.01 2.74", "O4 1.99 0.25 1.08", "C5 0.65 -1.68 1.57", "Si6 -1.08 -0.35 -1.18", "N7 1.93 -1.31 -0.55", "F -0.57 -2.15 1.32", "F 1.49 -2.70 1.74", "H 1.45 0.73 1.73", "H 1.65 -2.27 -0.72", "O -2.51 -0.44 -0.46", "O -0.99 0.77 -2.34", "O -0.70 -1.69 -2.04", "Si 2.75 -0.52 -1.85", "H 2.56 1.84 0.39", "H -3.28 -0.62 -1.05", "H -0.21 2.22 -0.68", "H -0.56 -3.09 -1.02", "O -0.06 -3.81 -0.61", "O 2.36 2.79 0.43", "N 3.71 -1.68 -2.69", "Si -1.02 -1.71 -3.68", "Si 0.22 0.86 -3.48", "H 4.89 0.43 1.24", "N 1.77 0.61 -2.79", "N 3.82 0.81 -1.47", "H 1.68 -5.38 0.35", "N 1.76 -3.67 -2.68", "N 0.15 2.97 -1.25", "N -2.70 -1.62 -3.81", "Si 3.44 -3.40 -2.75", "N -0.09 -0.51 -4.51"]}, "run_times": ["the ground state of a slab in VASP, in PBEsol and then r²SCAN and then HSE06, with its answer to a field (123 atoms): 905 s on 16 vCPUs (Intel Xeon).", "a core hole of a slab in VASP, in PBEsol and then r²SCAN and then HSE06, 7 runs (123 atoms): 387 to 793 s each on 16 vCPUs (AMD EPYC, Intel Xeon)."]}